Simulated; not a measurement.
{"formula": "MgSi2B12", "space_group": "Pnma", "property": "spin–orbit splittings at the band edges", "method": {"name": "r²SCAN with spin–orbit coupling", "program": "dft", "known_error": "In our tests on 11 semiconductors with no atom heavier than tellurium, r²SCAN's split-off energies were typically 5% under the measured ones (in Carrier and Wei, arXiv:cond-mat/0403409), while its gaps are usually too narrow, and its spin splittings have had only one test against measurement (Sakano et al., arXiv:1205.3005)."}, "notes": ["The bands, and so the gap, were made self-consistent with spin–orbit coupling, with no atom moved.", "The crystal has an inversion, which with time reversal keeps every level twofold, so no band's spins are split.", "Coordinates of k are in the reciprocal axes of the conventional cell.", "The remaining notes are on the crystal's structure and ground state.", "The gap in r²SCAN is typically 20 to 30% too narrow, by our tests."], "structure": {"cell": {"a": 11.003, "b": 6.113, "c": 8.377}, "sites": [["Mg", "4c", 0.0709, 0.25, 0.1589], ["Si", "4c", 0.0817, 0.25, 0.8679], ["Si", "4c", 0.4155, 0.25, 0.1012], ["B", "4c", 0.1007, 0.25, 0.4454], ["B", "4c", 0.1534, 0.25, 0.6487], ["B", "4c", 0.3526, 0.25, 0.3454], ["B", "4c", 0.403, 0.25, 0.5569], ["B", "8d", 0.1693, 0.5148, 0.9668], ["B", "8d", 0.1728, 0.017, 0.5301], ["B", "8d", 0.2082, 0.5919, 0.1662], ["B", "8d", 0.213, 0.091, 0.3335]], "relaxed_in": "r²SCAN", "starting_structure": "a measured one from the Crystallography Open Database"}, "values": {"r²SCAN_gap_without_the_coupling_eV": 2.11, "r²SCAN_gap_with_the_coupling_eV": 2.11, "valence_top_at": "near k = (0.25, 0, 0)", "conduction_bottom_at": "near k = (0, 0.17, 0)", "valence_spin_splitting_meV": 0, "valence_spin_splitting_coefficient_α_eV_Å": 0, "conduction_spin_splitting_meV": 0, "conduction_spin_splitting_coefficient_α_eV_Å": 0}, "ground_state": {"method": "r²SCAN", "program": "dft", "energy_above_hull_meV_per_atom": 0, "magnetic_order": "none"}, "notes_on_the_results": {"notes": ["Without the coupling, neither edge is a threefold level that lies clear of the other bands, so no split-off energy is given."]}, "run_times": {"this_property": ["r²SCAN+SOC single point with band energies (60 atoms, 16 k-points, with a search for the band edges over many further k-points): 34 s on 16 vCPUs (AMD EPYC)."]}}